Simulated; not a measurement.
{"formula": "BaBr2", "space_group": "Pnma", "property": "a structure, formation energy and energy above competing phases from up to four learned potentials", "method": {"name": "a look by learned potentials, starting from the crystal as relaxed in r²SCAN+rVV10", "program": "UPET 0.3.1; MACE 0.3.16; ASE 3.30", "run_in": "the learned potential PET-MAD", "as_run": ["Learned potentials relaxed the crystal again, with its symmetry kept, so the structure and all values here come from their relaxations and not from DFT's. They give no moments and no gap. This is PET-MAD's structure."], "in_general": "Up to four learned potentials, and not DFT, relax the crystal, its elements and its likeliest competing phases: PET-MAD 1.6 and PET-OMATPES, which learned r²SCAN, and PET-OMat and MACE-MPA-0, which learned PBE. The first that suits it gives the values. None has dispersion or tells magnetic orders apart. For nine in ten dense, nonmagnetic crystals, volume was within 1% of r²SCAN's, and energy above competing phases within 25 meV per atom. ASE relaxes each structure, and our own scripts compare their energies. A gas is taken as a solid, with a fixed correction to r²SCAN's gas in the potentials that learned that functional."}, "notes": ["potential | learned from | space group | volume (Å³ per atom) | formation energy (eV per atom) | height above the lowest mixture (meV per atom) | height above the formula's lowest other listed structure (meV per atom)", "Fixed settings of the potentials' relaxations of a crystal and its competing phases, unless a run says otherwise: BFGS moves the atoms and the cell together, in steps of up to 0.15 Å, until the forces are under 0.003 eV/Å or ten energies in a row lie within 0.04 meV per atom. It stops after 300 steps, or fewer in a cell of over 20 atoms, and has then settled only if its energy moved by under 2 meV per atom in the last fifth of those steps."], "structure": {"cell": {"a": 8.232, "b": 4.932, "c": 9.921}, "sites": [["Ba", "4c", 0.2487, 0.25, 0.1199], ["Br", "4c", 0.0292, 0.25, 0.8294], ["Br", "4c", 0.1438, 0.25, 0.4312]], "relaxed_in": "r²SCAN+rVV10", "starting_structure": "a measured one from the Crystallography Open Database"}, "values": {"volume_in_a_learned_potential_at_its_own_relaxed_structure_in_Å³_per_atom": 34.49, "formation_energy_in_a_learned_potential_at_its_own_relaxed_structures_in_eV_per_atom": -2.563, "energy_above_competing_phases_in_a_learned_potential_at_its_own_relaxed_structures_in_meV_per_atom": -846}, "notes_on_the_results": {"notes": ["Learned potentials relaxed the crystal again, with its symmetry kept, so the structure and all values here come from their relaxations and not from DFT's. They give no moments and no gap. This is PET-MAD's structure.", "Relaxed BaBr₂: space group Pnma, 12 atoms in the primitive cell, 34.49 Å³ per atom, 4.77 g/cm³", "{\"group\": \"Pnma\", \"cell\": {\"a\": 8.333, \"b\": 4.986, \"c\": 9.96}, \"sites\": [[\"Ba\", \"4c\", 0.2471, 0.25, 0.118], [\"Br\", \"4c\", 0.0281, 0.25, 0.8322], [\"Br\", \"4c\", 0.1413, 0.25, 0.4302]]}", "Neighbours: Ba has 9 Br at 3.23 to 3.78 Å. Br1 has 5 Ba (1 at 3.38, 2 at 3.42 and 2 at 3.78 Å). Br2 has 4 Ba (1 at 3.23, 2 at 3.25 and 1 at 3.32 Å).", "PET-MAD | r²SCAN | Pnma | 34.49 | −2.563 | −846 | 4", "PET-OMATPES | r²SCAN | Pnma | 34.50 | −2.591 | −854 | −1", "PET-OMat | PBE | Pnma | 35.89 | −2.228 | −733 | 15", "MACE-MPA-0 | PBE | Pnma | 35.63 | −2.217 | −715 | 18", "Each potential's energies are on its own scale. It relaxed the elements too, and the listed phases that were likeliest to compete: 2 compounds of other formulas and 3 other structures of this formula. In PET-MAD the energy above these competing phases is −846 meV per atom, which is the height above the mixture. The crystal lies within 5 meV per atom of the lowest other listed structure in that potential, which counts as a tie.", "In each potential, the lowest mixture is 83% BaBr₃ (from Alexandria, space group P2_1/m) and 17% Ba₃Br (from Alexandria, space group R-3m), by atoms. In each potential, the formula's lowest other listed structure is BaBr₂ (structure by analogy, space group Fm-3m).", "Relaxing the crystal took 17 steps in PET-MAD, 7 steps in PET-OMATPES (from PET-MAD's result), 22 steps in PET-OMat and 23 steps in MACE-MPA-0."]}, "run_times": {"this_calculation": ["The learned potentials MACE-MPA-0, PET-MAD, PET-OMat and PET-OMATPES, relaxation in each, 10 runs: from 21 s (3 atoms) to 37 s (30 atoms) on 4 vCPUs, summing to 4.4 min."]}}